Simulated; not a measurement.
{"material": "amorphous Co₆₅P₁₉Ta₁₆", "nominal_atomic_percent": {"Co": 65.0, "P": 19.0, "Ta": 16.0}, "how_its_cells_were_made": "The learned potential PET-OMat-S 1.0 cooled 4 melts of about 100 atoms (starting temperature 2100 to 2200 K) at 23 to 25 K/ps, with its pressure corrected to DFT's, to 45% of their starting temperature, and then to 300 K in a few ps. VASP, in r²SCAN at one k-point, with collinear spin from a ferromagnetic start, then relaxed each glass's atoms and volume at 0 K. So fast a quench leaves more disorder than a real glass has, and the composition may really crystallise or unmix.", "cell": "Number 1 of 4. One cell's values scatter about the glass's.", "atoms_in_the_cell": {"Co": 65, "P": 19, "Ta": 16}, "structure": {"method": "A learned potential's quench, relaxed in r²SCAN by VASP.", "cubic_cell_side_angstrom": 10.561, "positions_angstrom": {"Co": [[1.11, 0.43, 5.15], [2.73, 4.44, 8.18], [8.8, 9.43, 9.11], [3.26, 1.37, 5.13], [9.22, 0.33, 2.36], [10.53, 4.4, 2.14], [4.57, 9.76, 4.21], [3.03, 7.95, 3.24], [1.19, 1.58, 9.51], [9.96, 6.19, 0.43], [7.37, 3.42, 8.84], [10.17, 4.87, 4.81], [3.24, 10.03, 6.45], [8.07, 6.83, 4.88], [9.72, 6.83, 3.07], [4.34, 5.93, 6.81], [6.57, 4.1, 2.67], [3.07, 7.68, 5.9], [4.31, 0.15, 8.45], [4.99, 1.87, 3.66], [5.32, 0.72, 0.05], [3.79, 6.58, 1.41], [8.73, 2.64, 3.31], [1.23, 2.99, 5.64], [6.93, 9.06, 5.24], [10.02, 2.24, 1.04], [1.05, 9.01, 6.92], [3.66, 4.37, 0.06], [1.81, 4.59, 3.67], [4.23, 2.27, 1.47], [9.23, 8.27, 6.72], [0.71, 2.14, 3.15], [5.63, 5.5, 4.58], [9.54, 2.6, 9.15], [3.55, 2.31, 9.62], [5.04, 8.48, 7.31], [0.69, 9.06, 3.07], [1.17, 6.71, 2.11], [4.42, 9.11, 1.49], [7.35, 7.57, 8.23], [0.46, 5.07, 7.27], [6.5, 2.84, 6.68], [4.19, 4.45, 2.72], [8.13, 1.09, 5.65], [8.17, 8.56, 3.04], [6.46, 9.75, 8.95], [5.89, 3.28, 0.11], [4.99, 3.93, 8.37], [0.69, 9.65, 9.5], [6.8, 5.59, 9.8], [2.79, 8.45, 8.64], [7.73, 1.36, 10.31], [8.99, 5.15, 8.81], [1.95, 2.51, 1.08], [2.22, 5.29, 5.79], [7.79, 1.19, 8.01], [2.92, 0.27, 0.06], [6.92, 1.87, 1.83], [7.66, 4.34, 4.95], [5.92, 7.61, 0.25], [7.09, 0.19, 3.59], [2.77, 1.94, 7.34], [0.75, 0.24, 1.2], [7.64, 6.43, 1.59], [2.07, 6.3, 10.06]], "P": [[8.17, 7.35, 10.21], [5.71, 1.81, 8.64], [4.55, 9.01, 9.87], [2.15, 0.02, 8.27], [5.64, 5.4, 1.09], [2.21, 9.26, 4.71], [2.17, 4.92, 1.48], [9.21, 6.09, 6.74], [2.16, 6.56, 7.66], [2.9, 2.72, 3.44], [8.58, 5.0, 3.1], [0.89, 3.02, 7.87], [7.79, 9.83, 7.1], [5.89, 7.26, 5.76], [9.76, 0.55, 10.13], [5.32, 0.29, 2.25], [3.55, 6.06, 4.19], [10.04, 1.81, 4.94], [6.78, 2.45, 4.54]], "Ta": [[10.26, 0.58, 7.38], [2.13, 8.48, 0.72], [9.47, 9.72, 4.78], [10.55, 7.38, 8.77], [4.43, 6.4, 9.19], [7.21, 9.61, 1.0], [5.54, 0.56, 6.2], [8.34, 4.03, 0.63], [9.07, 3.36, 6.78], [9.88, 8.64, 1.02], [4.3, 3.6, 5.76], [0.65, 4.24, 10.07], [2.7, 0.26, 2.7], [6.77, 5.31, 7.16], [0.59, 7.18, 5.09], [5.79, 7.57, 3.04]]}}, "density": {"method": "The volume that VASP's r²SCAN gave after the learned potential's quench.", "known_error": "Against 31 measured amorphous metals it was 3% high on average, and its root-mean-square error in a change was 9%.", "g_per_cm3": 10.3}}